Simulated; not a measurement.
{"formula": "HfZrSeS5", "space_group": "Pm", "property": "dielectric response", "method": {"name": "r²SCAN perturbation theory for the field, and r²SCAN+rVV10 finite displacements for the vibrations, at 0 K", "program": "dft", "known_error": "In our tests against measurements, in r²SCAN, electronic permittivities over 5, in transition metals' compounds, were typically 16% too high (12 crystals), and static ones under 20 in those compounds were 13% off (10, mostly measured at room temperature)."}, "notes": ["In our tests on crystals that have gaps under 1.5 eV and no Pb or Bi, the electronic permittivity was up to 40% off.", "The indices and the reflectance, at normal incidence, hold well below the gap and above the vibrations, and the polarisability is by Clausius and Mossotti's relation. A single permittivity is a mean over directions, and the single index and the reflectance follow from the mean electronic permittivity. The principal indices are listed lowest first, and the birefringence is their spread.", "Tensors have x along a and y in the plane of a and b, and a Born tensor is that of the atom at its site's listed position, with a row for each direction of the field. An element's sites are numbered in the structure's order.", "The listed frequencies are harmonic, at Γ and transverse, with each degenerate set given once. Stability away from Γ wasn't calculated.", "The static permittivity is for a cell that keeps its shape, so it leaves out any part from a piezoelectric strain.", "The values leave out spin–orbit coupling.", "The remaining notes are on the crystal's structure and ground state.", "The gap in r²SCAN+rVV10 is typically 20 to 30% too narrow, by our tests."], "caution": "Some of these results are doubtful; see the notes after them.", "structure": {"cell": {"a": 5.131, "b": 3.636, "c": 9.22, "beta": 97.88}, "sites": [["Hf", "1a", 0, 0, 0], ["Zr", "1b", 0.4267, 0.5, 0.6975], ["Se", "1a", 0.1695, 0, 0.504], ["S", "1a", 0.4755, 0, 0.9024], ["S", "1a", 0.6064, 0, 0.5358], ["S", "1b", 0.246, 0.5, 0.1679], ["S", "1b", 0.8415, 0.5, 0.171], ["S", "1b", 0.9516, 0.5, 0.7989]], "relaxed_in": "r²SCAN+rVV10", "starting_structure": "a calculated one, made by putting other elements into a structure from the Materials Project or the Crystallography Open Database and relaxing it with the learned potential PET-OMat"}, "values": {"static_permittivity": 10.6, "electronic_permittivity": 7.37, "ionic_permittivity": 3.25, "refractive_index": 2.71, "principal_refractive_indices": [2.331, 2.881, 2.893], "birefringence": 0.562, "reflectance_below_the_gap": 0.213, "electronic_polarisability_Å3_per_formula_unit": 27.7, "static_permittivity_tensor": [[10.6, 0, 0.14], [0, 15.2, 0], [0.14, 0, 6.05]], "electronic_permittivity_tensor": [[8.36, 0, 0.14], [0, 8.3, 0], [0.14, 0, 5.44]], "born_charges_e": [{"site": "Hf", "mean": 3.67, "tensor": [[2.98, 0, 0.1], [0, 5.71, 0], [0.02, 0, 2.32]]}, {"site": "Zr", "mean": 3.41, "tensor": [[2.69, 0, 0.02], [0, 5.5, 0], [-0.02, 0, 2.03]]}, {"site": "Se", "mean": -0.31, "tensor": [[0.94, 0, 0], [0, -1.56, 0], [-0.54, 0, -0.32]]}, {"site": "S1", "mean": -1.96, "tensor": [[-2.29, 0, -0.03], [0, -2.45, 0], [0.01, 0, -1.15]]}, {"site": "S2", "mean": -1.12, "tensor": [[-1.39, 0, -0.07], [0, -1.5, 0], [0.54, 0, -0.47]]}, {"site": "S3", "mean": -0.91, "tensor": [[-0.46, 0, -0.06], [0, -1.66, 0], [-0.61, 0, -0.62]]}, {"site": "S4", "mean": -0.85, "tensor": [[-0.25, 0, 0.02], [0, -1.69, 0], [0.6, 0, -0.62]]}, {"site": "S5", "mean": -1.91, "tensor": [[-2.21, 0, 0], [0, -2.34, 0], [0.01, 0, -1.18]]}], "infrared_active_frequencies_cm-1": [69, 77, 99, 99, 113, 117, 130, 205, 206, 214, 239, 240, 246, 255, 259, 271, 316, 325, 344, 415, 529], "permittivity_that_each_adds": [0.01, 0.09, 0.01, 0.04, 0.03, 0.02, 0.0, 0.94, 0.12, 0.01, 1.02, 0.19, 0.05, 0.13, 0.13, 0.28, 0.0, 0.01, 0.09, 0.07, 0.01], "other_optical_frequencies_cm-1": [], "highest_polar_longitudinal_frequency_cm-1": 531}, "ground_state": {"method": "r²SCAN+rVV10", "program": "dft", "energy_above_hull_meV_per_atom": 10, "magnetic_order": "none"}, "notes_on_the_results": {"notes": ["Light that passes straight through the layers has indices of 2.881 and 2.891, which differ by 0.010. The least direct gap is only 1.38 eV in r²SCAN+rVV10, whose gaps are usually too narrow, so the electronic permittivity and the figures that grow with it may be too large. In our tests r²SCAN's ε∞ was 7% above measurement in GaAs, but 29% in Cu₂O, whose band edge has d states.", "For a field straight across the layers the static permittivity is 6.05. Of the 3.25 that the ions add to the mean permittivity, 1.02 comes from the vibration at 239 cm⁻¹ (kinetic energy 62% S and 37% Zr), 0.94 from that at 205 cm⁻¹ (72% S and 27% Hf) and 0.28 from that at 271 cm⁻¹ (58% S and 28% Zr). The polar vibrations' mean frequency, weighted by what each adds and taken over inverse squares, is 201 cm⁻¹.", "The lowest optical vibration's kinetic energy is 39% Se, 30% Hf and 23% S, and the highest one's 100% S.", "The remaining notes are on the crystal's structure and ground state.", "The crystal's relaxation moved far from the starting structure."]}, "run_times": {"this_property": ["r²SCAN+rVV10 finite-difference Γ-point phonons with their ground state (8 atoms, 150 k-points): 97 s on 16 vCPUs (AMD EPYC).", "r²SCAN DFPT permittivity and Born charges with their ground state (8 atoms, 150 k-points, 585-point k-mesh for the density and further k-points of its own for the field's response): 1.8 min on 16 vCPUs (Intel Xeon).", "Together these used 54 vCPU-minutes."]}}